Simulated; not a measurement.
{"formula": "V", "space_group": "Im-3m", "property": "sound speeds, the Debye temperature, and rough estimates of the thermal conductivity", "method": {"name": "Christoffel's equation for sound, starting from the crystal as relaxed in r²SCAN+rVV10", "program": "dft", "run_in": "r²SCAN+rVV10", "by_quantity": ["Debye temperature, longitudinal speed of sound, transverse speed of sound: r²SCAN+rVV10, from the elastic constants"], "in_general": "The elastic constants, from strained cells in the ground state's own method, give the speeds and the Debye temperature. Cahill's model gives the conductivity of a glass, and Slack's formula a rough one for the crystal, with no scattering calculated and the anharmonicity guessed from Poisson's ratio. In our test on 51 measured crystals, with r²SCAN's elastic constants, Slack's was typically off by a factor of 2.6, either way. The ground state's own program gives the stresses. Our own scripts fit the elastic constants to them, and apply the published formulas."}, "structure": {"cell": {"a": 2.975}, "sites": [["V", "2a", 0, 0, 0]], "relaxed_in": "r²SCAN+rVV10", "starting_structure": "a measured one from the Crystallography Open Database"}, "values": {"longitudinal_sound_speed_of_a_polycrystal_in_km/s": 6.1, "shear_sound_speed_of_a_polycrystal_in_km/s": 2.19, "Debye_mean_of_the_sound_speeds_in_km/s": 2.4, "highest_sound_speed_in_any_direction_in_km/s": 6.67, "lowest_sound_speed_in_any_direction_in_km/s": 1.65, "acoustic_impedance_of_a_polycrystal_in_MRayl": 39.2, "Debye_temperature_from_the_elastic_constants_in_K": 302, "least_lattice_thermal_conductivity_at_300_K_by_Cahill's_model_in_W/(m_K)": 0.89, "lattice_thermal_conductivity_at_300_K_by_Slack's_formula_in_W/(m_K)": null}, "notes_on_the_results": {"notes": ["Sound, from the elastic constants by the DFT code's r²SCAN+rVV10: in a polycrystal 6.10 km/s lengthwise and 2.19 in shear, from a bulk modulus of 198 GPa, a shear modulus of 30.8 GPa and a density of 6.43 g/cm³. Its acoustic impedance is 39.2 MRayl.", "The three waves' speeds in km/s are 6.67, 1.65 and 1.65 along a. Over all directions they range from 1.65 to 6.67.", "Debye temperature: 302 K, from a mean speed of 2.40 km/s, which is over the single crystal's directions and weights the slowest waves most.", "Cahill's model gives 0.89 W/(m K) at 300 K for the conductivity that its lattice would have as a glass, which is roughly the least that it could have.", "In r²SCAN+rVV10 it is a metal, whose electrons carry and scatter heat, so Slack's estimate is left out."]}, "run_times": {"this_calculation": ["r²SCAN+rVV10 relaxation in a fixed cell for the elastic constants, 2 runs (1 atom, 32×32×32 k-mesh, 1 step): 5 to 8 s each on 16 vCPUs (AMD EPYC)."]}}